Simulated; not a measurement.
{"formula": "LiInI2", "space_group": "Pnma", "property": "electric field gradients and quadrupole couplings", "method": {"name": "r²SCAN+rVV10", "program": "dft", "known_error": "In our tests on 74 crystals, 83 quadrupole couplings of various elements lay typically 10% from the measured ones, and within 25% four times in five, though small ones can be far off."}, "notes": ["The gradients are for atoms at rest. Vzz is the tensor's principal value of largest size. A coupling is the size of eQVzz/h, for the isotope's tabulated quadrupole moment Q (Stone, IAEA, INDC(NDS)-0833, 2021). A site's number counts its element's sites in the structure's order.", "Spin–orbit coupling is left out, which can move the gradients at and beside In and I. In our tests it moved some heavy elements' by next to nothing, and Bi's in Bi₂Se₃ by over half.", "The remaining notes are on the crystal's structure and ground state.", "The gap of a halide in r²SCAN+rVV10 is typically 25 to 35% too narrow, by our tests.", "With spin–orbit coupling a gap in r²SCAN+rVV10 is usually too narrow, so it needn't be nearer the real one than the gap without."], "values": {"sites": {"Li": {"Vzz_1e21_V_per_m2": 0.037, "asymmetry": 0.56, "isotope": "7Li", "quadrupole_coupling_size_MHz": 0.036, "highest_NQR_line_MHz": 0.019}, "In": {"Vzz_1e21_V_per_m2": 3.33, "asymmetry": 0.02, "isotope": "115In", "quadrupole_coupling_size_MHz": 62.1, "highest_NQR_line_MHz": 10.3}, "I1": {"Vzz_1e21_V_per_m2": -7.63, "asymmetry": 0.17, "Vzz_axis": "at 60° to its shortest bond (to Li)", "isotope": "127I", "quadrupole_coupling_size_MHz": 127, "highest_NQR_line_MHz": 37.8}, "I2": {"Vzz_1e21_V_per_m2": -9.51, "asymmetry": 0.14, "Vzz_axis": "towards a neighbouring Li", "isotope": "127I", "quadrupole_coupling_size_MHz": 158, "highest_NQR_line_MHz": 47.3}}}, "structure": {"cell": {"a": 9.317, "b": 4.745, "c": 12.808}, "sites": [["Li", "4c", 0.0548, 0.25, 0.0859], ["In", "4c", 0.2627, 0.25, 0.8075], ["I", "4c", 0.3091, 0.25, 0.5378], ["I", "4c", 0.4825, 0.25, 0.2102]], "relaxed_in": "r²SCAN+rVV10", "starting_structure": "a calculated one from the Alexandria database"}, "ground_state": {"method": "r²SCAN+rVV10", "program": "dft", "energy_above_hull_meV_per_atom": 46, "magnetic_order": "none"}, "notes_on_the_results": {"notes": ["By Löwdin's projections, I1's p orbital along the axis of Vzz holds 1.89 electrons, and the two across it 1.81 each on average; I2's p orbital along the axis of Vzz holds 1.88 electrons, and the two across it 1.73 each on average. These counts move charge from anions to cations, so they compare only between sites with like neighbours, and to about 0.03 electron. In our tests an imbalance of under 0.2 electron followed the gradient poorly."]}, "run_times": {"this_property": ["r²SCAN+rVV10 single point with electric field gradients (16 atoms, 72 k-points): 15 s on 16 vCPUs (Intel Xeon).", "r²SCAN+rVV10 single point (16 atoms, 72 k-points): 15 s on 16 vCPUs (Intel Xeon).", "Together these used 8.0 vCPU-minutes."]}}